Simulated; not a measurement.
{"series": "Al in place of W at the grain boundaries of WSi2 (C11b)", "what_changes": "the boundary", "about": "These values are gathered from the members' own records, and the series may have further members that aren't given here. A pair of members is compared in the methods that have both. The methods disagree on it if two put it in opposite orders, each by more than any stated margin, and it's otherwise too close to tell if one is within that margin. Signs are counted likewise. A percentage is null where the mean size is within the margin. Agreement between methods doesn't show that they're right.", "quantities": [{"quantity": "segregation energy, in eV: the guest's lowest form at the boundary less its lowest in the bulk, so negative where it's bound", "methods_and_checks": ["r²SCAN relaxations, from a learned potential's search, with the other methods as single points on those structures, scaled to their own lattices. They're at 0 K, with one guest in a small periodic cell. A guest is kept to its named sort of site, in the bulk too, though it may prefer another. In our tests on 6 cases in conducting compounds, twice the area moved the lowest segregation energy by 0.03 eV on average (3% of the mean size, and at most 0.05 eV), and the change in the work of separation by 0.02 eV on average (2% of the mean size, and at most 0.03 eV). Harder searches on other potentials found a form over 0.05 eV lower, in the bulk or at the boundary, in 1 of 20 random cases, and on the faces in 1 of 20. The wider cells were of NiAl, RuAl and TiN, the searches were in those, ZrN and TaN, and neither had a silicide or an antisite. The perfect crystal's energy, from which a segregation energy counts, is corrected to a cell of 432 sites, by a method's own change there, or else by that of r²SCAN (or RPBE, for RPBE+D4). In MoSi2 and WSi2 a defect's energy can converge slowly with the cell's size. So a weak binding's sign may differ at a lower coverage. Too few measurements could be compared to pass or fail our segregation energies in conducting compounds. Against the only one, a loosely measured free energy in NiAl, r²SCAN bound the guest too strongly, by 438% of the measured size."], "members": [{"member": "(103)[010] symmetric tilt boundary", "r²SCAN": -0.84, "PBEsol": -0.88, "RPBE": -0.9}, {"member": "(211) twin boundary", "r²SCAN": -1.3, "PBEsol": -1.28, "RPBE": -1.25}, {"member": "(112)[1-10] symmetric tilt boundary", "r²SCAN": -1.36, "PBEsol": -1.33, "RPBE": -1.29}, {"member": "(114)[1-10] symmetric tilt boundary", "r²SCAN": -1.78, "PBEsol": -1.7, "RPBE": -1.62}], "agreement": {"margin": 0.05, "all methods": {"on_each_member's_sign": {"agree": 4, "disagree": 0}, "on_each_pair's_order": {"agree": 5, "disagree": 0, "too_close_to_tell": 1}}, "PBEsol against r²SCAN": {"on_each_member's_sign": {"agree": 4, "disagree": 0}, "on_each_pair's_order": {"agree": 5, "disagree": 0, "too_close_to_tell": 1}, "mean_difference": 0.0225, "mean_absolute_difference_as_percent_of_the_mean_size": 3.2, "mean_absolute_difference_in_changes_between_members_as_percent_of_their_mean_size": 12.8}, "RPBE against r²SCAN": {"on_each_member's_sign": {"agree": 4, "disagree": 0}, "on_each_pair's_order": {"agree": 5, "disagree": 0, "too_close_to_tell": 1}, "mean_difference": 0.055, "mean_absolute_difference_as_percent_of_the_mean_size": 6.4, "mean_absolute_difference_in_changes_between_members_as_percent_of_their_mean_size": 23.6}}}, {"quantity": "change in the ideal work of separation, in eV for each guest, when the boundary is parted into two free faces, with the guest in its lowest form on or just under either face", "methods_and_checks": ["r²SCAN relaxations, from a learned potential's search, with the other methods as single points on those structures, scaled to their own lattices. They're at 0 K, with one guest in a small periodic cell. A guest is kept to its named sort of site, in the bulk too, though it may prefer another. In our tests on 6 cases in conducting compounds, twice the area moved the lowest segregation energy by 0.03 eV on average (3% of the mean size, and at most 0.05 eV), and the change in the work of separation by 0.02 eV on average (2% of the mean size, and at most 0.03 eV). Harder searches on other potentials found a form over 0.05 eV lower, in the bulk or at the boundary, in 1 of 20 random cases, and on the faces in 1 of 20. The wider cells were of NiAl, RuAl and TiN, the searches were in those, ZrN and TaN, and neither had a silicide or an antisite. Too few measurements could be compared to pass or fail our changes to cohesion in conducting compounds. r²SCAN had the right sign for 0 of 2 guests that mechanical tests find to strengthen NiAl's boundaries, or for 2 of 2 with the guest left where the cut finds it. No other compound was checked."], "members": [{"member": "(103)[010] symmetric tilt boundary", "r²SCAN": -2.64, "PBEsol": -2.43, "RPBE": -2.26}, {"member": "(211) twin boundary", "r²SCAN": -2.02, "PBEsol": -2.01, "RPBE": -1.8}, {"member": "(112)[1-10] symmetric tilt boundary", "r²SCAN": -1.76, "PBEsol": -1.7, "RPBE": -1.52}, {"member": "(114)[1-10] symmetric tilt boundary", "r²SCAN": -1.77, "PBEsol": -1.69, "RPBE": -1.55}], "agreement": {"margin": 0.05, "all methods": {"on_each_member's_sign": {"agree": 4, "disagree": 0}, "on_each_pair's_order": {"agree": 5, "disagree": 0, "too_close_to_tell": 1}}, "PBEsol against r²SCAN": {"on_each_member's_sign": {"agree": 4, "disagree": 0}, "on_each_pair's_order": {"agree": 5, "disagree": 0, "too_close_to_tell": 1}, "mean_difference": 0.09, "mean_absolute_difference_as_percent_of_the_mean_size": 4.4, "mean_absolute_difference_in_changes_between_members_as_percent_of_their_mean_size": 21.5}, "RPBE against r²SCAN": {"on_each_member's_sign": {"agree": 4, "disagree": 0}, "on_each_pair's_order": {"agree": 5, "disagree": 0, "too_close_to_tell": 1}, "mean_difference": 0.265, "mean_absolute_difference_as_percent_of_the_mean_size": 12.9, "mean_absolute_difference_in_changes_between_members_as_percent_of_their_mean_size": 17.3}}}]}